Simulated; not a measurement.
{"formula": "ZnInAlTe3Se", "space_group": "P1", "property": "relaxed structure and formation energy", "method": {"name": "r²SCAN+rVV10", "program": "dft", "known_error": "On compounds with a large volume per atom in our tests, it missed measured formation enthalpies by 0.06 eV per atom and volumes by 1.7% on average. Its competing phases and elements may have used one too. Put on one zero, their energies agreed within 0.13 meV per atom in nine of ten, but about one magnetic run in fifty ended in another state."}, "notes": ["A learned potential took the relaxation's first steps, and DFT finished it. No distortion of lower symmetry was looked for, except any that an order of spins or orbitals brings, so the crystal may be unstable against one.", "The values with spin–orbit coupling rest on a further run, with no atom moved. All the others leave it out.", "The hull is built from a list of measured and predicted phases of these elements, in the same method. Most of those were relaxed by a learned potential and then loosely by DFT, which in a few left the potential's cell as it was.", "A label such as Te1 counts that element's sites, in the structure's order.", "Our list of phases has no other structure of this formula, so none was compared.", "The gap in r²SCAN+rVV10 is typically 20 to 30% too narrow, by our tests.", "With spin–orbit coupling a gap in r²SCAN+rVV10 is usually too narrow, so it needn't be nearer the real one than the gap without."], "structure": {"cell": {"a": 5.923, "b": 5.919, "c": 7.312, "alpha": 66.11, "beta": 66.42, "gamma": 89.5}, "sites": [["Zn", "1a", 0, 0, 0], ["In", "1a", 0.7546, 0.2362, 0.4863], ["Al", "1a", 0.5191, 0.4771, 0.0029], ["Te", "1a", 0.1608, 0.6351, 0.2533], ["Te", "1a", 0.3626, 0.401, 0.7401], ["Te", "1a", 0.9152, 0.8378, 0.7411], ["Se", "1a", 0.6182, 0.1055, 0.2369]], "relaxed_in": "r²SCAN+rVV10", "before_relaxation": {"source": "a calculated one from the Open Quantum Materials Database", "space_group": "P1", "cell": {"a": 5.977, "b": 5.984, "c": 7.401, "alpha": 66.27, "beta": 66.49, "gamma": 89.47}, "sites": [["Zn", "1a", 0, 0, 0], ["In", "1a", 0.7575, 0.2402, 0.4865], ["Al", "1a", 0.5187, 0.4782, 0.0031], ["Te", "1a", 0.1653, 0.6398, 0.2547], ["Te", "1a", 0.3604, 0.4053, 0.7398], ["Te", "1a", 0.9171, 0.8359, 0.7397], ["Se", "1a", 0.6164, 0.1069, 0.2381]]}}, "values": {"formation_energy_eV_per_atom": -0.586, "energy_above_hull_meV_per_atom": 32, "cohesive_energy_eV_per_atom": 3.2, "band_gap_eV": 1.62, "gap_is_direct": false, "least_direct_gap_eV": 1.72, "density_g_per_cm3": 5.26, "volume_Å3_per_atom": 30.17, "magnetic_order": "none", "formation_energy_with_spin_orbit_eV_per_atom": -0.58, "band_gap_with_spin_orbit_eV": 1.42, "least_direct_gap_with_spin_orbit_eV": 1.51, "dimensions_of_bonding": 3, "is_polar": true, "nearest_neighbours_Å": {"Al–Se": 2.42, "Zn–Se": 2.49, "Al–Te": 2.62, "In–Se": 2.63}, "neighbours": {"Zn": "1 Se at 2.49 Å and 3 Te (2 at 2.65 and 1 at 2.67 Å) [ZnSeTe₃ tetrahedron]", "In": "1 Se at 2.63 Å and 3 Te (1 at 2.78, 1 at 2.79 and 1 at 2.80 Å) [InSeTe₃ tetrahedron, angles 104 to 115°]", "Al": "1 Se at 2.42 Å and 3 Te (1 at 2.62, 1 at 2.63 and 1 at 2.64 Å) [AlSeTe₃ tetrahedron, angles 106 to 113°]", "Te1, Te2 and Te3": "1 Al at 2.62 to 2.64 Å, 1 Zn at 2.65 to 2.67 Å and 1 In at 2.78 to 2.80 Å", "Se": "1 Al at 2.42 Å, 1 Zn at 2.49 Å and 1 In at 2.63 Å"}, "shortest_distances_of_other_pairs_Å": {"Zn–Al": 3.99}, "lowest_mixture_of_other_formulas": [{"formula": "ZnInAlTe4", "space_group": "I-4", "share_of_atoms": 0.5, "formation_energy_eV_per_atom": -0.511, "structure_is_from": "OQMD"}, {"formula": "ZnAl2Se4", "space_group": "I-4", "share_of_atoms": 0.25, "formation_energy_eV_per_atom": -0.976, "structure_is_from": "the Materials Project"}, {"formula": "ZnIn2Te4", "space_group": "I-4", "share_of_atoms": 0.25, "formation_energy_eV_per_atom": -0.473, "structure_is_from": "the Materials Project"}], "energy_above_that_mixture_meV_per_atom": 32}, "notes_on_the_results": {"notes": ["Through its 3 Te and 1 Se, Zn shares corners with 4 In and 4 Al. Through its 3 Te and 1 Se, In shares corners with 4 Zn and 4 Al. Through its 3 Te and 1 Se, Al shares corners with 4 Zn and 4 In.", "The formation energy is relative to hcp Zn, fcc In, fcc Al, trigonal Te and trigonal Se.", "No moments survive from a start with parallel spins.", "The band gap is indirect, from Γ to the zone-boundary point k = (0, 0, 0.5). The least direct gap lies at Γ. Here k is in the reciprocal axes of the conventional cell."]}, "run_times": {"relaxation_and_ground_state": ["The learned potential PET-MAD, first guess at the structure, which DFT may not use (7 atoms): 11 s on 4 vCPUs (AMD EPYC).", "r²SCAN+rVV10 single point, 2 runs (7 atoms): 13 s (36 k-points) and 23 s (48 k-points, spin-polarised) on 4 vCPUs (AMD EPYC).", "r²SCAN+rVV10 single point (7 atoms, 225 k-points): 14 s on 16 vCPUs (AMD EPYC).", "r²SCAN+rVV10 relaxation (7 atoms, 48 k-points, 6 steps): 15 s on 16 vCPUs (AMD EPYC).", "r²SCAN+rVV10 single point with band energies (7 atoms, 48 k-points, bands at 197 k-points): 20 s on 16 vCPUs (AMD EPYC).", "r²SCAN+rVV10 single point with band energies (7 atoms, 48 k-points, bands at 21 k-points): 16 s on 4 vCPUs (AMD EPYC).", "r²SCAN+rVV10+SOC single point with band energies, 2 runs (7 atoms, 36 k-points): 14 s (bands at 11 k-points) and 19 s (with a search for the band edges over many further k-points) on 16 vCPUs (AMD EPYC).", "Together these used 26 vCPU-minutes."]}}